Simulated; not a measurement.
{"formula": "Cs2Ca3Br8", "space_group": "C2/m", "property": "refractive index and optical absorption", "method": {"name": "r²SCAN+rVV10 by independent particles, moved to HSE06's gap, without excitons, local fields, phonons or spin–orbit coupling", "program": "dft", "known_error": "In our tests on 54 crystals with direct gaps over 1.2 eV, it missed the refractive index measured below the gap by 3% on average, while Abbe numbers were about a quarter too high, and absorption near the edge was often only half the measured."}, "notes": ["The onsets rest on HSE06's gap, which is too narrow in such halides, and leave out excitons, which lower a real edge and so take back part of that error. In our tests on five, that gap lay from 1.5 eV under the measured edge of absorption to 0.3 above it.", "The remaining notes are on the crystal's structure and ground state.", "The gap of a halide in r²SCAN+rVV10 is typically 25 to 35% too narrow, by our tests."], "caution": "Some of these results are doubtful; see the notes after them.", "values": {"refractive_index_at_long_wavelengths": 1.66, "electronic_permittivity": 2.76, "refractive_index_at_589_nm": 1.69, "birefringence_at_long_wavelengths": 0.006, "birefringence_at_589_nm": 0.006, "abbe_number": 36, "onset_of_direct_absorption_at_1_per_μm_eV": 5.81, "onset_above_band_gap_eV": 0.13, "onset_of_direct_absorption_at_10_per_μm_eV": 6.49, "direct_absorption_at_589_nm_per_μm": 0, "efficiency_of_an_ideal_solar_cell_0.5_μm_thick_by_direct_absorption_percent": 0.0}, "structure": {"cell": {"a": 17.168, "b": 8.579, "c": 7.423, "beta": 107.55}, "sites": [["Cs", "4i", 0.2636, 0, 0.8295], ["Ca", "2a", 0, 0, 0], ["Ca", "4h", 0, 0.2588, 0.5], ["Br", "4i", 0.0957, 0, 0.3993], ["Br", "4i", 0.3913, 0, 0.5377], ["Br", "8j", 0.0964, 0.2321, 0.8904]], "relaxed_in": "r²SCAN+rVV10", "starting_structure": "a calculated one from the Alexandria database"}, "ground_state": {"method": "r²SCAN+rVV10", "program": "dft", "energy_above_hull_meV_per_atom": 43, "magnetic_order": "none"}, "notes_on_the_results": {"notes": ["Every transition is moved up by 0.64 eV, which makes the least direct gap 5.76 eV, as in HSE06. The band gap in HSE06 is 5.68 eV, and without phonons nothing is absorbed between the two.", "The transition across r²SCAN+rVV10's least direct gap, at Γ, is allowed: its Kane energy 2|p|²/m is 3.05 eV, as a mean over polarisations. That is summed over the 2 transitions within about 0.03 eV of the lowest.", "Some polarisation reaches 1 per μm at 5.79 eV, and at 5.98 eV all of them do, a spread of 0.19 eV. The first polarisation lies along b and the last nearly perpendicular to the bc plane, 90° apart.", "Up to 13 eV, the mean ε₂, smoothed by 0.1 eV, has peaks of 3.8 at 7.2 eV and 4.3 at 9.0 eV.", "Spin–orbit coupling, which is left out, narrows the band gap by 0.06 eV, and may move the onsets by as much."]}, "run_times": {"this_property": ["HSE06 single point with band energies (13 atoms, 12 k-points, bands at 6 k-points): 16 s on 16 vCPUs (AMD EPYC).", "r²SCAN+rVV10 single point with independent-particle optics (13 atoms, 48 k-points, 24-point k-mesh for the optics, 154 bands, k·p interpolation between the k-points): 80 s on 4 vCPUs (AMD EPYC).", "r²SCAN+rVV10 single point with independent-particle optics (13 atoms, 48 k-points, 1 k-point for the optics, 61 empty bands): 44 s on 4 vCPUs (AMD EPYC).", "Together these used 13 vCPU-minutes."]}}